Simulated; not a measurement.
{"formula": "RaPbTeO6", "space_group": "P312", "property": "relaxed structure and formation energy", "method": {"name": "r²SCAN", "program": "dft", "known_error": "On oxides and halides in our tests, it missed measured formation enthalpies by 0.07 eV per atom and volumes by 1% on average."}, "notes": ["A learned potential took the relaxation's first steps, and DFT finished it. No distortion of lower symmetry was looked for, except any that an order of spins or orbitals brings, so the crystal may be unstable against one.", "The values with spin–orbit coupling rest on a further run, with no atom moved. All the others leave it out. In our tests on four compounds of Pb, formation energies lay 0.12 eV per atom below measured enthalpies on average without the coupling, and 0.03 below with it.", "The hull is built from a list of measured and predicted phases of these elements, in the same method. Most of those were relaxed by a learned potential and then loosely by DFT, which in a few left the potential's cell as it was.", "Without spin–orbit coupling, which lowers free atoms of Tl, Pb, Bi and Po, the cohesive energy is too high.", "The formation energy is relative to bcc Ra, fcc Pb, trigonal Te and O₂ molecules.", "Our list of phases has no other structure of this formula, so none was compared.", "Nearly all the compounds of Ra from which the hull is built are copies of like elements' compounds, so a missing competing phase is likelier than usual.", "Radium has no stable isotope, so this crystal is radioactive.", "The gap in r²SCAN is typically 20 to 30% too narrow, by our tests."], "structure": {"cell": {"a": 5.515, "c": 5.913}, "sites": [["Ra", "1a", 0, 0, 0], ["Pb", "1d", "1/3", "2/3", 0.5], ["Te", "1f", "2/3", "1/3", 0.5], ["O", "6l", 0.3988, 0.0317, 0.6919]], "relaxed_in": "r²SCAN", "before_relaxation": {"source": "a guess, made by putting other elements into another crystal's structure, with its cell estimated from like compounds, by learned potentials and a fit to DFT's volumes", "space_group": "P312", "cell": {"a": 5.589, "c": 5.774}, "sites": [["Ra", "1a", 0, 0, 0], ["Pb", "1d", "1/3", "2/3", 0.5], ["Te", "1f", "2/3", "1/3", 0.5], ["O", "6l", 0.4001, 0.0323, 0.6971]]}}, "values": {"formation_energy_eV_per_atom": -1.618, "energy_above_hull_meV_per_atom": 0, "cohesive_energy_eV_per_atom": 4.24, "band_gap_eV": 2.24, "gap_is_direct": false, "least_direct_gap_eV": 2.29, "density_g_per_cm3": 7.0, "volume_Å3_per_atom": 17.31, "magnetic_order": "none", "formation_energy_with_spin_orbit_eV_per_atom": -1.583, "band_gap_with_spin_orbit_eV": 2.19, "least_direct_gap_with_spin_orbit_eV": 2.26, "dimensions_of_bonding": 3, "is_polar": false, "nearest_neighbours_Å": {"Te–O": 1.94, "Pb–O": 2.18, "Ra–O": 2.79}, "neighbours": {"Ra": "6 O at 2.79 Å [RaO₆ octahedron, angles 82 to 102°]", "Pb": "6 O at 2.18 Å [PbO₆ octahedron, angles 74 to 98°]", "Te": "6 O at 1.94 Å [TeO₆ octahedron, angles 84 to 98°]", "O": "1 Te at 1.94 Å, 1 Pb at 2.18 Å (Te–O–Pb 101°) and 1 Ra at 2.79 Å"}, "lowest_mixture_of_other_formulas": [{"formula": "RaTeO4", "space_group": "Pbcn", "share_of_atoms": 0.667, "formation_energy_eV_per_atom": -1.898, "structure_is_by_analogy": true}, {"formula": "PbO2", "space_group": "P4_2/mnm", "share_of_atoms": 0.333, "formation_energy_eV_per_atom": -0.964, "structure_is_from": "the Materials Project"}], "energy_above_that_mixture_meV_per_atom": -32}, "notes_on_the_results": {"notes": ["Through its 6 O, Ra shares corners with 6 Pb and 6 Te. Through its 6 O, Pb shares edges with 3 Te, and corners with 6 Ra. Through its 6 O, Te shares edges with 3 Pb, and corners with 6 Ra.", "The relaxed crystal is itself among the listed phases, one built by analogy with a form of BaPbTeO₆.", "No moments survive from a start with parallel spins.", "The band gap is indirect, from a point near k = (0.12, 0.13, 0.1) to Γ. The least direct gap lies at Γ. Here k is in the reciprocal axes of the conventional cell."]}, "run_times": {"relaxation_and_ground_state": ["The learned potential PET-MAD, first guess at the structure, which DFT may not use (9 atoms): 12 s on 4 vCPUs (AMD EPYC).", "r²SCAN single point, 3 runs (9 atoms): from 9 s (4×4×4 k-mesh) to 27 s (7×7×7 k-mesh) on 4 vCPUs (Intel Xeon), summing to 63 s.", "r²SCAN relaxation (9 atoms, 4×4×4 k-mesh, 6 steps): 39 s on 4 vCPUs (Intel Xeon).", "r²SCAN single point with band energies, 2 runs (9 atoms, 4×4×4 k-mesh): 15 s (bands at 27 k-points) and 32 s (bands at 67 k-points) on 4 vCPUs (Intel Xeon).", "r²SCAN+SOC single point with band energies (9 atoms, 4×4×4 k-mesh, bands at 11 k-points): 66 s on 4 vCPUs (Intel Xeon).", "Together these used 15 vCPU-minutes."]}}